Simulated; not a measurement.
{"formula": "Zr3In", "space_group": "Pm-3m", "property": "phonon-limited electrical resistivity", "method": {"name": "Harmonic phonons and their coupling to the electrons by linear response in r²SCAN, without spin–orbit coupling, and then the Boltzmann equation, whose result our own script scales to the converged plasma energy", "program": "dft", "known_error": "In our tests it gave 0.35 to 1.6 times the measured resistivities of 37 compounds, and typically 0.85 times."}, "notes": ["The mesh of phonons stands for a supercell 13 Å wide. The electrons' smearing of 0.4 eV, with which the phonons were calculated, can hide a weak charge-density wave. For the sums over the Fermi surface, the phonons and their coupling were interpolated onto a much denser mesh.", "The wire is a square one along an edge of the cubic cell, whose walls scatter every electron diffusely. Wires in other directions may differ: in our two tests on cubic metals, they gave up to 7% more in NiAl, and about twice as much in ReO₃.", "In our tests on 20 superconductors, λ in r²SCAN was typically 1.5 times the value inferred from experiment."], "caution": "Some of these results are doubtful; see the notes after them.", "structure": {"cell": {"a": 4.465}, "sites": [["Zr", "3c", 0, 0.5, 0.5], ["In", "1a", 0, 0, 0]], "relaxed_in": "r²SCAN", "starting_structure": "a measured one from the Crystallography Open Database"}, "values": {"resistivity_300K_microohm_cm": 35, "resistivity_rise_300K_percent_per_K": 0.35, "resistivity_77K_microohm_cm": 6.1, "resistivity_of_8nm_wire_along_best_of_three_axes_300K_microohm_cm": 54, "current_weighted_mean_free_path_300K_nm": 4.6, "drude_lifetime_300K_fs": 9.9, "electronic_thermal_conductivity_by_wiedemann_franz_300K_W_per_m_K": 21, "plasma_energy_eV": 3.8, "root_mean_square_fermi_speed_1e6_m_per_s": 0.43, "states_of_both_spins_at_fermi_level_per_eV_per_atom": 0.66, "electron_phonon_coupling_lambda": 0.43, "transport_electron_phonon_coupling": 0.43, "phonon_energy_below_which_half_of_the_transport_coupling_lies_meV": 16, "phonon_energy_below_which_half_of_the_resistivity_at_77K_lies_meV": 14}, "ground_state": {"method": "r²SCAN", "program": "dft", "energy_above_hull_meV_per_atom": 0, "magnetic_order": "none"}, "notes_on_the_results": {"notes": ["The density of states is averaged over much less than 0.1 eV, and a mean over that range differs from it.", "In μΩ cm, the resistivity is 1207 times the transport coupling, λ_tr, over the square of the plasma energy in eV, times 0.97 for how fully 300 K excites the phonons, and times 0.98 for the rest: the current favours the states that scatter least, and the bands change within kT of the Fermi level. The rise with temperature and the value at 77 K are by Ziman's formula, which at 77 K lay 10 to 80% above the full Boltzmann equation in our tests.", "The mean free path isn't scaled to the converged plasma energy, and its convergence with the mesh for the Fermi surface wasn't checked. With an eighth of the points on the mesh for the Fermi surface, the resistivity comes out within 1%, and the wire's differs by 5%. The full mesh's density of states is within 3% of the converged one. The phonons' own mesh wasn't refined. The phonons were calculated directly at none of the wavevectors that would double the primitive cell, so an instability there could be missed.", "The remaining notes are on the crystal's structure and ground state.", "Only estimates put some other structures of this formula higher, so one may still be lower. They rest partly on a stored DFT result in the DFT code's r²SCAN+rVV10, shifted by a fit to the scale of the DFT code's r²SCAN, and partly on a structure that a learned potential relaxed, and DFT didn't."]}, "run_times": {"this_property": ["r²SCAN single point (4 atoms, 5×5×5 k-mesh): 2 s on 4 vCPUs (Intel Xeon 6975P-C).", "r²SCAN relaxation, 2 runs (4 atoms, 2 steps): 5 s (500 k-points) and 8 s (2,916 k-points) on 4 vCPUs (Intel Xeon 6975P-C).", "r²SCAN DFPT electron–phonon coupling with its ground state, Boltzmann resistivity and Eliashberg equations (4 atoms, 9×9×9 k-mesh, 3×3×3 q-mesh, 22×22×22 fine k- and q-mesh): 15 min on 16 vCPUs (AMD EPYC).", "Together these used 4.1 vCPU-hours."]}}